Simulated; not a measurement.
{"formula": "Pd3Ge2", "space_group": "Cmcm", "property": "optical response and colour of a metal", "method": {"name": "r²SCAN", "program": "dft", "known_error": "In our tests on 21 metals, its reflectance near 633 nm missed the measured one by 4 percentage points in the median, but by 19 to 28 in copper, TiN and AuAl₂, and in an earlier test by 38 in VN."}, "notes": ["The spectrum is that of independent particles, without local fields or spin–orbit coupling. The free electrons' damping isn't calculated, but taken as 0.1 eV. The transitions between bands are smeared by 0.1 eV, and their lifetimes, which would smooth peaks and dips, are left out.", "A reflectance is a flat surface's at normal incidence, and the colour is that of its mirror reflection in daylight. They and ε are means over polarisations. The film is free-standing and has that mean ε, and the sunlight is AM1.5G. The sphere is far smaller than the wavelength, and a value for a range is a mean over photon energy.", "The lowest plasmon is taken as the first energy at which ε₁ rises through zero with an ε₂ under 2, or under 5 if that zero is sharp. The strongest peak of energy loss can lie far higher. Over 8 eV ε₁ often grazes zero, so the plasmon can be many eV wide, and another zero could have counted. Its energy hasn't been tested against measurement."], "caution": "The crystal's structure or ground state is in some doubt; see the notes after the results.", "values": {"unscreened_plasma_energy_of_free_electrons_eV": 5.39, "least_unscreened_plasma_energy_over_polarisations_eV": 4.45, "polarisation_of_plasmon_and_onset": "along a", "lowest_plasmon_eV": 17.53, "interband_onset_eV": null, "reflectance_percent": {"450 nm": 52, "550 nm": 57, "633 nm": 58, "650 nm": 59}, "permittivity_at_633_nm": {"ε1": -4.2, "ε2": 19}, "interband_ε2": {"0.5 eV": 53, "0.75 eV": 41, "1 eV": 31, "1.25 eV": 25, "1.5 eV": 20, "2 eV": 18, "3 eV": 12, "5 eV": 7.6}, "plasmonic_quality_−ε1/ε2_at_633_nm": 0.22, "colour_CIELAB": {"L*": 80, "a*": 0, "b*": 4, "C*": 4}, "sunlight_absorbed_by_an_opaque_piece_percent": 37, "daylight_through_a_10_nm_film_percent": 26, "width_of_hyperbolic_range_eV": 0.0, "absorption_of_a_small_sphere_in_water_um2_per_um3": {"400 to 700 nm": 18, "700 to 1350 nm": 5.0}, "mean_interband_ε2_from_800_to_2500_nm": 33}, "structure": {"cell": {"a": 3.279, "b": 12.537, "c": 7.695}, "sites": [["Pd", "4c", 0, 0.464, 0.25], ["Pd", "8f", 0, 0.341, 0.5564], ["Ge", "4a", 0, 0, 0], ["Ge", "4c", 0, 0.2594, 0.25]], "relaxed_in": "r²SCAN", "starting_structure": "a calculated one from the Open Quantum Materials Database"}, "ground_state": {"method": "r²SCAN", "program": "dft", "energy_above_hull_meV_per_atom": 40, "magnetic_order": "none"}, "notes_on_the_results": {"notes": ["The free electrons' plasma energy is 5.39 eV (6.9 along a, 4.5 along b and 4.4 along c). The plasmon is given for light polarised along a, where the crystal conducts best. That polarisation's ε₁ first rises through zero at 4.69 eV, but with an ε₂ of 7.1 that is too damped to count as a plasmon. The lowest zero that is sharp, or has little loss, is the plasmon at 17.53 eV.", "For light polarised along a, the ε₂ of the transitions between bands is already over 1 at 0.3 eV, the lowest energy that is looked at, so no onset is given. A clear window, in which it stays under 1 just above the plasmon, is looked for only where the plasmon lies under 5 eV.", "At 633 nm, by axis, ε is −9.5 + 15i along a, 1.5 + 18i along b and −4.6 + 24i along c. Depending on the polarisation, it reflects 64% along a, 50% along b and 60% along c, a contrast of 14 points.", "The absorption of a small sphere of it in water has no strong, clear peak between 0.5 and 5 eV, but rises to 60 μm² per μm³ by 5 eV. The sphere's plasmon needs ε₁ near −3.5 and a small ε₂.", "From 4.69 eV to 5.12 eV, ε₁ is negative for one polarisation and positive for another, and that is the widest of several such stretches. But to count as hyperbolic it has to be larger in size than ε₂ in both, and no such range is 0.05 eV wide. Within that stretch it comes nearest at 4.84 eV, where ε is 0.17 + 7.3i along a, −0.51 + 7.6i along b and −0.97 + 8.4i along c.", "The remaining notes are on the crystal's structure and ground state.", "Another structure of this formula, one built by analogy with a form of Pt₃Ge₂, in space group Pnma, lies 5 meV per atom below the crystal."]}, "run_times": {"this_property": ["r²SCAN single point with independent-particle optics (10 atoms, 432 k-points, 78 empty bands, k·p interpolation between the k-points): 35 min on 4 vCPUs (AMD EPYC)."]}}